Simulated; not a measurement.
{"formula": "Ba2TiOF6", "space_group": "Cc", "property": "lattice thermal conductivity", "of": {"temperature_K": 300}, "method": {"name": "the phonons' Boltzmann equation with three-phonon, four-phonon and isotope scattering, and wave-like tunnelling between branches, on forces from r²SCAN", "program": "The DFT code, phono3py 4.13 and FourPhonon 1.3, with our own scripts for the force constants", "known_error": "In our test of r²SCAN near 300 K on 7 crystals with such strongly damped phonons, it was typically a factor of 1.4 from the measured value, and mostly too low."}, "notes": ["The conductivity is a mean over directions, for the perfect lattice as it is at 0 K, whether or not that survives to this temperature.", "The force constants were fitted to the forces in 142 randomly displaced supercells, with Born charges found by perturbation theory with r²SCAN.", "The strongest bonds set the cubic forces' share, which says little of a loosely held atom.", "The carriers' medians are weighted by the heat that each mode carries, and that of the free path needn't be the product of the other two. These medians follow whichever modes still carry the heat, so more scattering can raise them.", "Branches are counted from the lowest at each wavevector.", "The phonons' mesh has 350 wavevectors, and a listed mode's share of the heat is that of all its equivalent wavevectors together. The modes nearest Γ also stand for the longer waves that the mesh misses, so their shares, and those of the lowest frequencies, depend on the mesh.", "Tunnelling between branches is in the conductivity, and is left out of the shares of the heat and of the medians.", "The grains' walls are taken to scatter every phonon. The values by axis within one grain have the bulk crystal's tunnelling.", "An element's sites are numbered in the order in which the structure lists them.", "Wavevectors q are in the reciprocal axes of the conventional cell.", "The remaining notes are on the crystal's structure and ground state.", "In a wide-gap oxide of Ti, V, Nb, Ta, Mo or W, the gap in r²SCAN is typically 0 to 15% below the measured edge of absorption, by our tests."], "caution": "Some of these results are doubtful; see the notes after them.", "structure": {"cell": {"a": 11.411, "b": 9.306, "c": 7.224, "beta": 126.73}, "sites": [["Ba", "4a", 0, 0.1203, 0], ["Ba", "4a", 0.2027, 0.3265, 0.655], ["Ti", "4a", 0.3767, 0.0063, 0.569], ["O", "4a", 0.3723, 0.0632, 0.7934], ["F", "4a", 0.0018, 0.1456, 0.3719], ["F", "4a", 0.0584, 0.4053, 0.1771], ["F", "4a", 0.1872, 0.0863, 0.8903], ["F", "4a", 0.2814, 0.1823, 0.3906], ["F", "4a", 0.3165, 0.4585, 0.0477], ["F", "4a", 0.4769, 0.1687, 0.209]], "relaxed_in": "r²SCAN", "starting_structure": "a measured one from the Crystallography Open Database"}, "values": {"conductivity_W_per_m_K": 1.5, "conductivity_by_axis_W_per_m_K": {"a": 1.5, "b": 1.2, "c": 2.0}, "principal_conductivities_W_per_m_K": [1.1, 1.2, 2.0], "isotopically_pure_conductivity_W_per_m_K": 1.5, "conductivity_in_100_nm_grains_W_per_m_K": 1.3, "conductivity_by_axis_within_one_100_nm_grain_W_per_m_K": {"a": 1.3, "b": 1.0, "c": 1.8}, "frequency_below_which_heat_is_carried_in_100_nm_grains_cm-1": {"50%": 50, "90%": 728}, "percent_of_heat_by_the_lowest_three_branches_in_100_nm_grains": 62, "lattice_thermal_diffusivity_mm2_per_s": 0.63, "isochoric_heat_capacity_MJ_per_m3_K": 2.32, "heat_carriers": {"median_free_path_nm": 11, "median_speed_km_per_s": 2.4, "median_lifetime_ps": 4.3, "percent_of_heat_capacity_that_carries_half_the_heat": 0.83}, "frequency_below_which_heat_is_carried_cm-1": {"50%": 45, "90%": 712}, "percent_of_heat_by_frequency_cm-1": {"0 to 100": 73, "100 to 200": 4, "200 to 300": 3, "300 to 400": 2, "400 to 500": 1, "500 to 600": 4, "600 to 700": 1, "700 to 800": 9, "over 800": 4}, "percent_of_heat_by_branch": {"1": 23, "2": 24, "3": 20, "4": 1, "5": 1, "6": 1, "7 to 60": 30}, "modes_that_carry_the_most_heat": [{"branch": 3, "at": "q = (1/5, 0, −1/7)", "equivalent_wavevectors": 2, "frequency_cm-1": 34, "speed_km_per_s": 4.6, "lifetime_ps": 13, "percent_of_heat": 3.5}, {"branch": 3, "at": "q = (0, 1/5, 0)", "equivalent_wavevectors": 2, "frequency_cm-1": 31, "speed_km_per_s": 4.2, "lifetime_ps": 12, "percent_of_heat": 3.0}, {"branch": 3, "at": "q = (1/5, 1/5, 0)", "equivalent_wavevectors": 4, "frequency_cm-1": 45, "speed_km_per_s": 4.1, "lifetime_ps": 5.7, "percent_of_heat": 2.2}, {"branch": 3, "at": "q = (1/5, 0, 0)", "equivalent_wavevectors": 2, "frequency_cm-1": 29, "speed_km_per_s": 3.9, "lifetime_ps": 11, "percent_of_heat": 2.1}, {"branch": 3, "at": "q = (1/5, 1/5, −1/7)", "equivalent_wavevectors": 4, "frequency_cm-1": 45, "speed_km_per_s": 4.1, "lifetime_ps": 5.6, "percent_of_heat": 2.1}, {"branch": 2, "at": "q = (1/5, 0, −1/7)", "equivalent_wavevectors": 2, "frequency_cm-1": 18, "speed_km_per_s": 2.5, "lifetime_ps": 25, "percent_of_heat": 1.9}, {"branch": 3, "at": "q = (0, 0, 1/7)", "equivalent_wavevectors": 2, "frequency_cm-1": 38, "speed_km_per_s": 4.4, "lifetime_ps": 7.5, "percent_of_heat": 1.9}, {"branch": 1, "at": "q = (1/5, 1/5, −1/7)", "equivalent_wavevectors": 4, "frequency_cm-1": 25, "speed_km_per_s": 2.4, "lifetime_ps": 14, "percent_of_heat": 1.8}], "heat_capacity_weighted_anharmonic_linewidth_percent_of_frequency": 4.7, "cubic_forces_at_classical_thermal_displacements_percent_of_harmonic": 19, "four_phonon_percent_of_heat_carrying_phonons_scattering": 10, "tunnelling_percent_of_conductivity": 26}, "ground_state": {"method": "r²SCAN", "program": "dft", "energy_above_hull_meV_per_atom": 7, "magnetic_order": "none"}, "notes_on_the_results": {"notes": ["The direction of the lowest principal value lies 2° from the normal to b and c.", "The conductivity would be 9% higher without four-phonon scattering, and unchanged in the relaxation-time approximation.", "Our own correction for the longest sound waves, which phono3py's mesh samples poorly, gives 11% of the conductivity.", "Tunnelling isn't calculated again for the mean values without four-phonon scattering, with one isotope of each element and in grains, but is held at 0.38 W/(m K).", "By the fitted force constants, the lowest optical mode at Γ is 67 cm⁻¹, with 80% of its kinetic energy on Ba (64% on Ba2 and 16% on Ba1) and 15% on F; and the lowest mode of the waves that double the cell, at q = (1/2, 1/2, 0), is 43 cm⁻¹, with 59% of its kinetic energy on Ba (30% on Ba2 and 30% on Ba1), 21% on F and 15% on Ti.", "At 300 K its phonons are strongly damped. Heat then also shifts their frequencies, which is left out, and can change the value by a third or more.", "A separate calculation of its harmonic spectrum, by frozen waves, found no imaginary mode at its own wavevectors."]}, "run_times": {"this_property": ["Drawing of randomly displaced supercells: 3 s on 4 vCPUs (Intel Xeon).", "r²SCAN single point, 82 runs: from 9 s (100 atoms, 2 k-points) to 33 s (100 atoms, 2×2×2 k-mesh) on 16 vCPUs (AMD EPYC), summing to 19 min.", "r²SCAN single point, 64 runs: from 13 s (60 atoms, 2 k-points) to 31 s (80 atoms, 2 k-points) on 4 vCPUs (AMD EPYC), summing to 26 min.", "r²SCAN DFPT permittivity and Born charges with their ground state (20 atoms, 32 k-points, further k-points of its own for the field's response): 19 s on 16 vCPUs (AMD EPYC).", "phono3py and FourPhonon, phonon Boltzmann transport with three-phonon scattering and randomly sampled four-phonon processes, after a fit of force constants to given forces (20 atoms, 350 three-phonon q-points): 9.6 min on 16 vCPUs (AMD EPYC).", "Together these used 9.5 vCPU-hours."]}}